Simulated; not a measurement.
{"formula": "Sr2Au6Ga3", "space_group": "R-3c", "property": "Bader charges", "method": {"name": "r²SCAN, with Bader's analysis of the density", "program": "our DFT code", "known_error": "In our tests on over 100 crystals, our DFT code's and VASP's mean charges of an element differed by 0.01 e in the median, and by about 0.3 e at most, in perchlorates, where our DFT code's match a calculation with all the electrons."}, "notes": ["A Bader charge is not an oxidation state: in a salt it's usually smaller, and in an alloy it also counts how the atoms share the space.", "Our own script averages the atoms' charges, and gives any maximum of the density on a bond between two like atoms of a non-metal or metalloid to those atoms.", "Electrons between the atoms, as in an electride, count as an atom's unless the density has a maximum there.", "The values leave out spin–orbit coupling."], "values": {"mean_charges_e": {"Sr": 1.47, "Au": -0.72, "Ga": 0.47}, "mean_basin_volumes_Å3": {"Sr": 18.2, "Au": 24.5, "Ga": 14.6}}, "structure": {"cell": {"a": 8.469, "c": 21.989}, "sites": [["Sr", "12c", 0, 0, 0.0893], ["Au", "36f", 0.0172, 0.3732, 0.3482], ["Ga", "18e", 0.1941, 0, 0.25]], "relaxed_in": "r²SCAN", "starting_structure": "a calculated one from the Materials Project"}, "ground_state": {"method": "r²SCAN", "program": "our DFT code", "energy_above_hull_meV_per_atom": 0, "magnetic_order": "none"}, "run_times": {"this_property": ["Our DFT code, r²SCAN single point with Bader charges (22 atoms, 6×6×6 k-mesh): 22 s on 16 vCPUs (AMD EPYC)."]}}